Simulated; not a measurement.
{"material": "amorphous TeO₂", "defect": "interstitial H", "method": "These results are calculated by density functional theory, in the hybrid HSE06 unless a key names another functional. The film is modelled by 6 periodic cells, with no surface, which were chosen from 8 for a low energy and a wide gap. First the learned potential PET-MAD-S 1.6 quenched them from the melt at about 50 K/ps, with springs to keep hot anions from pairing. r²SCAN then aged each by keeping whichever of over 100 local disturbances lowered it, and r²SCAN+rVV10 relaxed it to zero stress. Plain r²SCAN then relaxed its atoms once more. Each site is a random hollow of a cell. The film only relaxes about the defect, and isn't melted or annealed with it, so an impurity that was there during growth may be bonded otherwise. The search can move the defect by a bond or more, and to another place at each charge. Our plane-wave PAW DFT code relaxed each charge at fixed volume and spin, first in r²SCAN (500 eV) from distorted starts and from the neighbouring charges' structures, and then in HSE06 (450 eV) from the best of those, at Γ. Spin–orbit coupling and zero-point motion are left out. Charged cells have Kumagai and Oba's correction, and vertical levels that of Gake et al., both in our own code, with the film's dielectric constants from perturbation theory in r²SCAN, at Γ in one to three of its cells.", "known_error": "In our tests, mostly on vacancies, H and main-group guests in oxides and nitrides, a site's thermodynamic level in HSE06 moved by 0.05 eV in VASP at the same structures (root mean square), by 0.2 in a cell four times as large, and by 0.2 with 60% more starts, which moved a mean of six sites by 0.1. Most hardly moved, and a few by 1 eV or more. Those starts moved HSE06's vertical levels by 0.4 eV, and formation energies in both HSE06 and r²SCAN by 0.2, apart from two sites in Si₃N₄. Where we compared them, HSE06's gaps of such cells lay from about 1.5 eV under measured ones (SiO₂ and AlN) to about 1 over (Nb₂O₅), so whether a level near an edge is in a real film's gap isn't settled.", "check_against_measurements": "In HSE06, eleven vertical levels in amorphous oxides were 0.9 eV from measured absorption, photoemission and detrapping energies (root mean square), which misses our bar of 0.6, though an absorption also has the attraction that these leave out. The error in a change was 1.2 eV, against 2.1 for predicting none. HSE06's thermodynamic levels in two silicate glasses failed against redox potentials in melts: under 80% of pairs were in order, and changes were worse than predicting none. A melt compensates each charge and these cells don't, and the errors follow the defect's charge, by about 1 eV for each unit.", "definitions": "A level is the Fermi level at which two relaxed charges are equal in energy, whatever barrier lies between them. A vertical level keeps the atoms of its first charge, and has no attraction between electron and hole. Each method's edges are its own highest filled and lowest empty levels of the same cell with nothing added. They can be tail states, and they and the film's own traps can lie on the miscoordinated atoms that a fast quench leaves. U is the level at which a charge gains an electron less that at which it loses one. It is given only at sites where every carrier is on or beside the defect, so its mean needn't be the difference of the mean levels. A carrier counts as spread if under about half of it lies in a sphere of 15 atoms' volume. So small a cell can't hold a shallow, hydrogen-like state. A state with no unpaired electron is spin-restricted. Each method has its own state of each charge, which is the lowest that it found, except that one with a spread carrier has to be 0.7 eV lower to count, and one with a carrier trapped elsewhere 0.5 eV. Charges that weren't tried can be lower, as the film itself can trap further carriers. A bond is any contact within 0.45 Å of the covalent radii's sum that no third atom bridges at over 80°. Formation energies have the Fermi level at the method's own valence edge, and exchange atoms with H₂ molecules. They leave out what the glass itself gained, where undoing the defect shows a gain. An atom's spin or share is that in its Voronoi cell.", "charges_tried": ["+1", "0", "−1"], "site": "4 of 6", "place_angstrom": [5.7, 1.44, 8.77], "the_host_cells_atoms_by_number_of_bonds_in_r2scan": {"O": {"1": 3, "2": 59, "3": 6}, "Te": {"3": 8, "4": 15, "5": 11}}, "structure_before_relaxing_made_from_the_r2scan_host": {"lattice_angstrom": [[12.537, -0.058, 0.458], [-0.056, 11.544, 0.26], [0.458, 0.265, 11.559]], "positions_angstrom": {"O1": [10.78, 6.25, 7.0], "O2": [3.38, 7.62, 10.24], "O3": [12.35, 3.47, 6.59], "O4": [8.45, 5.75, 5.36], "O5": [10.99, 3.39, 11.59], "O6": [0.16, 9.71, 6.45], "O7": [2.92, 10.2, 11.82], "O8": [7.01, 1.0, 10.24], "O9": [11.35, 1.76, 4.79], "O10": [3.28, 4.28, 3.96], "O11": [6.28, 2.68, 6.14], "O12": [9.64, 2.76, 2.69], "O13": [7.9, 2.53, 0.79], "O14": [8.27, 0.73, 6.98], "O15": [9.73, 3.59, 6.33], "O16": [2.31, -0.44, 7.22], "O17": [4.28, 2.74, 9.45], "O18": [11.48, 2.67, 8.94], "O19": [4.43, 6.4, 12.42], "O20": [1.34, 10.95, 2.54], "O21": [1.52, 6.46, 3.62], "O22": [1.85, 5.16, 6.07], "O23": [5.46, 1.57, 0.75], "O24": [4.84, 11.61, 3.21], "O25": [7.72, 4.66, 2.72], "O26": [6.37, 2.29, 3.36], "O27": [4.58, 11.33, 9.63], "O28": [5.67, 8.5, 7.51], "O29": [2.14, 4.3, 10.76], "O30": [10.29, 7.3, 3.62], "O31": [10.35, 7.36, 0.86], "O32": [10.05, 8.6, 7.93], "O33": [11.82, 0.86, 2.49], "O34": [3.6, 8.21, 2.86], "O35": [6.98, 10.05, 10.44], "O36": [2.9, 8.18, 7.57], "O37": [4.67, 8.63, 0.32], "O38": [9.63, 0.25, 1.19], "O39": [6.56, 9.25, 3.88], "O40": [3.01, 2.3, 0.75], "O41": [5.58, 5.67, 7.06], "O42": [5.93, 11.35, 5.8], "O43": [8.91, 8.07, 10.22], "O44": [6.93, 10.94, 1.59], "O45": [7.34, 8.33, 0.96], "O46": [5.19, 3.94, 1.49], "O47": [10.16, 10.73, 6.66], "O48": [1.02, 9.2, 9.26], "O49": [8.82, 2.9, 9.76], "O50": [11.47, 10.47, 4.43], "O51": [7.74, 7.01, 8.02], "O52": [1.34, 2.24, 2.89], "O53": [12.22, 9.39, 1.2], "O54": [3.96, 9.32, 5.34], "O55": [3.1, 5.12, 8.42], "O56": [9.08, 9.53, 2.62], "O57": [1.91, 1.06, 9.57], "O58": [4.04, 6.66, 5.15], "O59": [2.25, 2.69, 7.28], "O60": [9.95, 11.22, 9.35], "O61": [6.67, 5.86, 0.29], "O62": [8.89, 8.91, 5.25], "O63": [5.78, 4.79, 4.5], "O64": [1.53, 4.6, 1.81], "O65": [11.48, 7.15, 9.66], "O66": [12.71, 0.88, 6.87], "O67": [0.73, 7.44, 10.99], "O68": [10.93, 4.95, 2.21], "Te69": [3.86, 4.52, 10.01], "Te70": [11.04, 2.03, 6.73], "Te71": [0.45, 0.61, 3.63], "Te72": [7.11, 2.78, 10.92], "Te73": [6.55, 11.16, 3.78], "Te74": [8.9, 10.4, 8.1], "Te75": [4.1, 9.6, 7.18], "Te76": [10.44, 2.04, 10.33], "Te77": [5.58, 5.74, 1.83], "Te78": [5.58, 11.17, 11.2], "Te79": [6.41, 1.03, 6.96], "Te80": [9.97, 0.86, 2.95], "Te81": [11.49, 6.75, 2.25], "Te82": [1.1, 4.16, 7.5], "Te83": [0.91, 10.87, 0.69], "Te84": [8.3, 8.12, 3.68], "Te85": [2.99, 7.88, 0.73], "Te86": [4.61, 2.18, 2.3], "Te87": [9.21, 4.03, 1.27], "Te88": [3.28, 1.3, 8.41], "Te89": [4.22, 4.83, 5.76], "Te90": [11.85, 8.58, 10.97], "Te91": [7.32, 3.64, 4.33], "Te92": [8.41, 10.08, 0.89], "Te93": [2.71, 7.94, 4.46], "Te94": [1.26, 2.94, 0.89], "Te95": [0.41, 11.0, 7.84], "Te96": [10.24, 5.22, 5.53], "Te97": [9.75, 6.88, 8.78], "Te98": [1.85, 7.46, 9.15], "Te99": [1.41, 4.57, 3.79], "Te100": [6.65, 7.13, 6.54], "Te101": [11.05, 9.24, 5.81], "Te102": [7.05, 8.03, 10.84], "H103": [5.7, 1.44, 8.77]}}, "gap_in_hse06_ev": 3.91, "gap_in_r2scan_ev": 3.1, "levels": [{"charges": "+1/0", "above_valence_edge_in_hse06_ev": 2.65, "below_conduction_edge_in_hse06_ev": 1.26, "above_valence_edge_in_r2scan_ev": 2.07, "notes_on_hse06": ["Here a carrier lies mainly on the film's atoms beyond the defect's first neighbours at charge 0, in a trap that the film has anyway or that the defect made."]}, {"charges": "0/−1", "above_valence_edge_in_hse06_ev": 2.05, "below_conduction_edge_in_hse06_ev": 1.86, "above_valence_edge_in_r2scan_ev": 1.59, "notes_on_hse06": ["Here a carrier lies mainly on the film's atoms beyond the defect's first neighbours at charge 0 and −1, in a trap that the film has anyway or that the defect made."]}, {"charges": "+1/−1", "above_valence_edge_in_hse06_ev": 2.35, "below_conduction_edge_in_hse06_ev": 1.56, "above_valence_edge_in_r2scan_ev": 1.83, "notes_on_hse06": ["Here a carrier lies mainly on the film's atoms beyond the defect's first neighbours at charge −1, in a trap that the film has anyway or that the defect made."]}], "states_in_hse06": [{"charge": "+1", "unpaired_electrons": 0, "carriers": "on or beside the defect", "lowest_of_the_charges_tried_at_fermi_levels": "below 2.35 eV", "formation_energy_in_hse06_ev": -2.9, "formation_energy_in_r2scan_ev": -2.36, "correction_included_in_hse06_ev": 0.06, "bonds_of_the_added_H": "O at 0.99 Å", "unpaired_electrons_tried_in_either_method": [0], "starts": {"HSE06": 1, "r²SCAN": 26}, "largest_force_ev_per_angstrom": 0.041, "relaxed_positions_of_atoms_that_moved_over_0.15_angstrom": {"O27": [4.53, 11.14, 9.88], "O44": [7.01, 10.94, 1.38], "Te78": [5.81, 11.15, 11.47], "H103": [3.81, -0.79, 10.09]}}, {"charge": "0", "unpaired_electrons": 1, "carriers": "some trapped elsewhere in the film", "formation_energy_in_hse06_ev": -0.25, "formation_energy_in_r2scan_ev": -0.3, "bonds_of_the_added_H": "O at 0.98 Å", "atoms_with_most_spin": [{"atom": "Te79", "spin": 0.61, "from_the_added_atom_angstrom": 4.5, "bonds": "O at 1.85, O at 1.88 Å"}, {"atom": "O11", "spin": 0.14, "from_the_added_atom_angstrom": 5.8, "bonds": "Te at 1.85, Te at 2.28 Å"}], "other_minima": [{"uncorrected_energy_over_this_in_hse06_ev": 0.66, "unpaired_electrons": 1}], "unpaired_electrons_tried_in_either_method": [1], "starts": {"HSE06": 3, "r²SCAN": 32}, "largest_force_ev_per_angstrom": 0.025, "relaxed_positions_of_atoms_that_moved_over_0.15_angstrom": {"O2": [3.47, 7.72, 10.17], "O6": [0.04, 9.81, 6.53], "O14": [8.18, 0.85, 7.14], "O16": [2.24, -0.24, 7.23], "O27": [4.57, 11.18, 9.91], "O29": [2.24, 4.21, 10.83], "O32": [9.92, 8.67, 7.9], "O36": [3.03, 8.35, 7.49], "O40": [3.07, 2.15, 0.86], "O42": [5.81, 10.97, 5.93], "O44": [7.06, 10.94, 1.31], "O47": [10.01, 10.81, 6.66], "O48": [1.11, 9.31, 9.21], "O65": [11.52, 7.25, 9.54], "Te73": [6.45, 11.06, 4.18], "Te74": [8.78, 10.53, 8.12], "Te75": [4.33, 9.75, 6.97], "Te78": [5.87, 11.13, 11.52], "Te79": [6.64, 1.81, 7.64], "Te92": [8.57, 9.99, 0.81], "Te98": [2.01, 7.63, 8.98], "H103": [3.86, -0.77, 10.1]}}, {"charge": "−1", "unpaired_electrons": 0, "carriers": "some trapped elsewhere in the film", "lowest_of_the_charges_tried_at_fermi_levels": "above 2.35 eV", "formation_energy_in_hse06_ev": 1.8, "formation_energy_in_r2scan_ev": 1.29, "correction_included_in_hse06_ev": 0.05, "bonds_of_the_added_H": "O at 0.98 Å", "trapped_pairs": [{"what": "a pair of electrons", "mainly_on": [{"atom": "Te79", "share": 0.57, "from_the_added_atom_angstrom": 4.6, "bonds": "O at 1.94, O at 1.97 Å"}, {"atom": "O11", "share": 0.11, "from_the_added_atom_angstrom": 5.9, "bonds": "Te at 1.94, Te at 2.10 Å"}]}], "other_minima": [{"uncorrected_energy_over_this_in_hse06_ev": 0.55, "unpaired_electrons": 0, "carriers": "on or beside the defect"}], "unpaired_electrons_tried_in_either_method": [0], "starts": {"HSE06": 2, "r²SCAN": 20}, "largest_force_ev_per_angstrom": 0.028, "relaxed_positions_of_atoms_that_moved_over_0.15_angstrom": {"O1": [10.84, 6.38, 6.89], "O2": [3.48, 7.74, 10.17], "O4": [8.47, 5.92, 5.34], "O6": [-0.05, 9.81, 6.61], "O11": [6.09, 2.74, 5.96], "O14": [8.18, 1.03, 7.16], "O15": [9.73, 3.75, 6.33], "O16": [2.18, -0.23, 7.23], "O20": [1.27, 10.89, 2.69], "O27": [4.54, 11.11, 9.9], "O29": [2.22, 4.2, 10.84], "O32": [9.85, 8.69, 7.84], "O36": [3.03, 8.41, 7.49], "O39": [6.55, 9.14, 3.72], "O40": [3.04, 2.13, 0.88], "O42": [5.86, 10.9, 5.87], "O44": [7.06, 10.94, 1.29], "O47": [9.93, 10.89, 6.64], "O48": [1.12, 9.33, 9.25], "O50": [11.36, 10.59, 4.55], "O54": [3.96, 9.28, 5.18], "O60": [9.82, 11.42, 9.34], "O65": [11.53, 7.3, 9.51], "O66": [12.56, 0.93, 6.95], "Te71": [0.33, 0.61, 3.73], "Te73": [6.46, 11.01, 4.11], "Te74": [8.66, 10.8, 8.09], "Te75": [4.35, 9.8, 6.93], "Te78": [5.85, 11.11, 11.48], "Te79": [6.53, 1.97, 7.68], "Te83": [0.92, 10.82, 0.84], "Te88": [3.15, 1.32, 8.33], "Te92": [8.57, 10.0, 0.8], "Te95": [0.32, 11.1, 7.95], "Te97": [9.79, 6.99, 8.68], "Te98": [2.04, 7.66, 8.97], "Te101": [10.85, 9.34, 5.95], "H103": [3.83, -0.83, 10.11]}}]}